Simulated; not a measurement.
{"formula": "Sr2Cu4Ga3Ge", "space_group": "P-4m2", "property": "Bader charges", "method": {"name": "r²SCAN, with Bader's analysis of the density", "program": "our DFT code", "known_error": "In our tests on over 100 crystals, our DFT code's and VASP's mean charges of an element differed by 0.01 e in the median, and by about 0.3 e at most, in perchlorates, where our DFT code's match a calculation with all the electrons."}, "notes": ["Sites are numbered by element in the order of the structure's list, and are given only where an element's atoms differ by 0.05 e or more.", "A Bader charge is not an oxidation state: in a salt it's usually smaller, and in an alloy it also counts how the atoms share the space.", "Our own script averages the atoms' charges, and gives any maximum of the density on a bond between two like atoms of a non-metal or metalloid to those atoms.", "Electrons between the atoms, as in an electride, count as an atom's unless the density has a maximum there."], "values": {"mean_charges_e": {"Sr": 1.38, "Cu": -0.43, "Ga": -0.19, "Ge": -0.45}, "charges_of_unlike_sites_e": {"Cu1": -0.41, "Cu2": -0.41, "Cu3": -0.46, "Ga1": -0.07, "Ga2": -0.25}, "mean_basin_volumes_Å3": {"Sr": 18.2, "Cu": 17.6, "Ga": 19.6, "Ge": 21.4}}, "structure": {"cell": {"a": 4.3, "c": 10.115}, "sites": [["Sr", "2g", 0, 0.5, 0.2499], ["Cu", "1a", 0, 0, 0], ["Cu", "1b", 0.5, 0.5, 0], ["Cu", "2g", 0, 0.5, 0.6291], ["Ga", "1c", 0.5, 0.5, 0.5], ["Ga", "2g", 0, 0.5, 0.8828], ["Ge", "1d", 0, 0, 0.5]], "relaxed_in": "r²SCAN", "starting_structure": "a calculated one from the Alexandria database"}, "ground_state": {"method": "r²SCAN", "program": "our DFT code", "energy_above_hull_meV_per_atom": 77, "magnetic_order": "none"}, "run_times": {"this_property": ["Our DFT code, r²SCAN single point with Bader charges (10 atoms, 486 k-points): 58 s on 4 vCPUs (AMD EPYC)."]}}